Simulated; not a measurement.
{"formula": "C6H18AsCl2NSi2", "space_group": "P-1", "property": "relaxed structure and formation energy", "method": {"name": "r²SCAN+rVV10", "program": "dft", "known_error": "On molecular and organic crystals with hydrogen in our tests, none with a Hubbard U, it put 14 formation energies 0.1 eV per atom below their measured enthalpies, and made volumes 5% too small, on average. Its competing phases and elements may have used any of our builds. Put on one zero, their energies agreed within 0.13 meV per atom in nine of ten, but about one magnetic run in fifty ended in another state."}, "notes": ["The hull is built from a list of measured and predicted phases of these elements, in the same method. Most of those were relaxed by a learned potential and then loosely by DFT, which in a few left the potential's cell as it was.", "The formation energy leaves out zero-point energy, which matters with so much hydrogen.", "The cohesive energy is relative to free atoms, and not to free molecules.", "An organic compound can lie far above the hull and still keep, since its bonds change only over high barriers.", "The groups are judged by their atoms' distances, and leave out bonds to metals.", "A label such as H1 counts that element's sites, in the structure's order.", "Our list of phases has no other structure of this formula, so none was compared.", "In a crystal of molecules, the gap in r²SCAN+rVV10 was typically 35 to 45% narrower than by G₀W₀ in our tests."], "structure": {"cell": {"a": 7.89, "b": 8.51, "c": 11.137, "alpha": 91.08, "beta": 94.83, "gamma": 116.2}, "sites": [["N", "2i", 0.0197, 0.157, 0.2748], ["H", "2i", 0.0203, 0.5355, 0.3372], ["H", "2i", 0.1137, 0.4843, 0.0758], ["H", "2i", 0.1578, 0.5003, 0.4577], ["H", "2i", 0.1919, 0.7314, 0.9475], ["H", "2i", 0.1953, 0.6072, 0.8192], ["H", "2i", 0.1902, 0.3227, 0.0459], ["H", "2i", 0.2676, 0.6649, 0.3562], ["H", "2i", 0.2727, 0.0958, 0.9514], ["H", "2i", 0.2851, 0.8033, 0.5744], ["H", "2i", 0.3224, 0.226, 0.8251], ["H", "2i", 0.3472, 0.0299, 0.5744], ["H", "2i", 0.3572, 0.5384, 0.096], ["H", "2i", 0.4057, 0.7845, 0.8848], ["H", "2i", 0.4416, 0.3581, 0.4223], ["H", "2i", 0.4865, 0.1508, 0.8855], ["H", "2i", 0.4792, 0.305, 0.2754], ["H", "2i", 0.4979, 0.9579, 0.6561], ["H", "2i", 0.4618, 0.4773, 0.6799], ["Si", "2i", 0.1992, 0.3758, 0.2665], ["Si", "2i", 0.2252, 0.9079, 0.7685], ["C", "2i", 0.155, 0.5322, 0.3632], ["C", "2i", 0.2154, 0.4352, 0.1063], ["C", "2i", 0.253, 0.7393, 0.8622], ["C", "2i", 0.3354, 0.1158, 0.8657], ["C", "2i", 0.3492, 0.9266, 0.6301], ["C", "2i", 0.4333, 0.3868, 0.3273], ["As", "2i", 0.1206, 0.016, 0.3296], ["Cl", "2i", 0.1157, 0.8691, 0.1564], ["Cl", "2i", 0.1264, 0.205, 0.6011]], "relaxed_in": "r²SCAN+rVV10", "before_relaxation": {"source": "a measured one from the Crystallography Open Database", "space_group": "P-1", "cell": {"a": 8.025, "b": 8.77, "c": 11.352, "alpha": 90.53, "beta": 93.99, "gamma": 117.1}, "sites": [["N", "2i", 0.0225, 0.1562, 0.2711], ["H", "2i", 0.0255, 0.5134, 0.3247], ["H", "2i", 0.1196, 0.4545, 0.0772], ["H", "2i", 0.1359, 0.4826, 0.4374], ["H", "2i", 0.189, 0.7382, 0.9347], ["H", "2i", 0.1903, 0.6355, 0.8178], ["H", "2i", 0.227, 0.3418, 0.0586], ["H", "2i", 0.2456, 0.6358, 0.353], ["H", "2i", 0.2668, 0.0952, 0.9337], ["H", "2i", 0.2735, 0.8209, 0.5815], ["H", "2i", 0.3162, 0.2025, 0.8167], ["H", "2i", 0.3422, 0.0233, 0.5857], ["H", "2i", 0.3431, 0.5393, 0.102], ["H", "2i", 0.3831, 0.7827, 0.8793], ["H", "2i", 0.4144, 0.3505, 0.4091], ["H", "2i", 0.4628, 0.1455, 0.8791], ["H", "2i", 0.4635, 0.3174, 0.28], ["H", "2i", 0.47, 0.9479, 0.651], ["H", "2i", 0.4759, 0.4911, 0.6714], ["Si", "2i", 0.1983, 0.3722, 0.2638], ["Si", "2i", 0.2196, 0.9093, 0.7682], ["C", "2i", 0.145, 0.5183, 0.3556], ["C", "2i", 0.2252, 0.4344, 0.1067], ["C", "2i", 0.249, 0.7471, 0.861], ["C", "2i", 0.3293, 0.112, 0.8603], ["C", "2i", 0.3407, 0.9275, 0.6302], ["C", "2i", 0.4273, 0.3893, 0.328], ["As", "2i", 0.12, 0.0179, 0.3234], ["Cl", "2i", 0.1155, 0.8784, 0.1574], ["Cl", "2i", 0.1211, 0.1971, 0.6047]]}}, "values": {"formation_energy_eV_per_atom": -0.325, "energy_above_hull_meV_per_atom": 91, "cohesive_energy_eV_per_atom": 3.94, "band_gap_eV": 3.93, "gap_is_direct": false, "least_direct_gap_eV": 3.96, "density_g_per_cm3": 1.52, "volume_Å3_per_atom": 11.12, "magnetic_order": "none", "covalent_groups_of_non_metals_per_formula_unit": {"C6H18AsCl2NSi2": 1}, "dimensions_of_bonding": 0, "is_polar": false, "nearest_neighbours_Å": {"H–C": 1.09, "N–Si": 1.78, "N–As": 1.8, "As–Cl": 2.24}, "neighbours": {"N": "2 Si at 1.78 Å and 1 As at 1.80 Å", "H1, H2, H3, H4, H5, H6, H7, H8, H9, H10, H11, H12, H13, H14, H15, H16, H17 and H18": "1 C at 1.09 to 1.10 Å", "Si1 and Si2": "1 N at 1.78 Å and 3 C at 1.86 to 1.87 Å [SiNC₃ tetrahedron, angles 106 to 112°]", "C1, C2, C3, C4, C5 and C6": "3 H at 1.09 to 1.10 Å and 1 Si at 1.86 to 1.87 Å", "As": "1 N at 1.80 Å and 2 Cl at 2.24 and 2.27 Å [AsNCl₂ trigonal pyramid]", "Cl1 and Cl2": "1 As at 2.24 to 2.27 Å"}, "shortest_distances_of_other_pairs_Å": {"Si–Si": 3.13}, "lowest_mixture_of_other_formulas": [{"formula": "CH4", "space_group": "I-43m", "share_of_atoms": 0.708, "formation_energy_eV_per_atom": -0.258, "structure_is_from": "the Materials Project"}, {"formula": "SiNCl", "space_group": "Pca2_1", "share_of_atoms": 0.1, "formation_energy_eV_per_atom": -1.423, "structure_is_from": "Alexandria"}, {"formula": "SiCH2Cl2", "space_group": "P-1", "share_of_atoms": 0.1, "formation_energy_eV_per_atom": -0.797}, {"formula": "SiC", "space_group": "P6_3mc", "share_of_atoms": 0.033, "formation_energy_eV_per_atom": -0.324, "structure_is_from": "the Materials Project"}, {"formula": "As", "share_of_atoms": 0.033}, {"formula": "C", "share_of_atoms": 0.025}], "energy_above_that_mixture_meV_per_atom": 91}, "measured": ["Measured at 173 K: a = 8.025 Å, b = 8.770 Å, c = 11.352 Å, α = 90.53°, β = 93.99° and γ = 117.10° (Inorganic Chemistry, 2008; COD 4306704). The relaxed volume is 5.8% smaller. In the measured cell, the relaxed fractional coordinates put every atom but H within 0.14 Å of its measured place, and every H within 0.30 Å. A measured place of H is often rough, above all where it was found with X-rays, which hardly see H and put it too near the atom that it is bonded to.", "Measured: volume 11.81 Å³/atom (173 K, diffraction)."], "notes_on_the_results": {"notes": ["DFT reaches this structure both by itself and after a learned potential has taken the relaxation's first steps. No distortion of lower symmetry was looked for, except any that an order of spins or orbitals brings, so the crystal may be unstable against one.", "Its volume ends 6% smaller than in the measured structure from which it began. The calculation leaves out thermal and zero-point expansion.", "Through its 1 N and 3 C, each Si shares corners with 1 Si (Si–N–Si 123°) and 1 As. Through its 1 N and 2 Cl, As shares corners with 2 Si.", "The strongest bonds, judged by their lengths, form separate H₁₈Si₂C₆AsNCl₂ groups, and the shortest contact between those is H–H at 2.33 Å. Between atoms other than H it is As–Cl at 3.39 Å.", "The formation energy is relative to N₂ molecules, H₂ molecules, diamond Si, graphite, grey As and Cl₂ molecules.", "The relaxed crystal is itself among the listed phases, and the Materials Project or the COD lists a sample in its space group.", "No moments survive from a start with parallel spins.", "The band gap is indirect, from Γ to the zone-boundary point k = (0, 0.5, −0.5). The least direct gap lies at the zone-boundary point k = (0, 0.5, 0). Here k is in the reciprocal axes of the conventional cell."]}, "run_times": {"relaxation_and_ground_state": ["The learned potential PET-MAD, first guess at the structure, which DFT may not use (60 atoms): 23 s on 4 vCPUs (Intel Xeon).", "r²SCAN+rVV10 single point, 2 runs (60 atoms, 18 k-points, spin-polarised): 10 to 16 s each on 16 vCPUs (AMD EPYC).", "r²SCAN+rVV10 relaxation, 3 runs (60 atoms): from 18 s (12 k-points, 10 steps) to 33 s (18 k-points, 11 steps) on 16 vCPUs (AMD EPYC), summing to 80 s.", "r²SCAN+rVV10 single point with band energies, 3 runs (60 atoms, 18 k-points): from 6 s (bands at 15 k-points) to 35 s (bands at 65 k-points) on 16 vCPUs, summing to 57 s.", "Together these used 45 vCPU-minutes."]}}